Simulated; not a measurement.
{"material": "amorphous Si₀.₇Sc₀.₃O₁.₈₅ on 4H-SiC", "family": "amorphous insulators on GaN and silicon carbide", "design": {"channel": "4H-SiC", "host": "Si", "guest": "Sc", "share": 0.3, "nitrogen": 0}, "what": "one periodic stack of amorphous Si₀.₇Sc₀.₃O₁.₈₅ and 4H-SiC(0001), with two interfaces", "formula": "Sc12C120H24O86Si148", "method": "Quenched from the melt with the learned potential PET-MAD, and partly relaxed in r²SCAN with the channel's inner planes held. The barriers use this stack's line-up, HSE06 edges for the channel, and dielectric-dependent PBE0 edges for the vibrating glass. The channel is two mirrored halves, whose backs are capped with hydrogen and face each other across a gap.", "check_against_measurements": {"summary": "Barriers for holes were compared with 18 photoemission values from three groups, mostly of simple oxides on GaN. A change of insulator within one group's values was 0.63 eV off, against 1.03 eV for predicting no change, but among the metal oxides alone it was hardly better than predicting no change. Barriers for electrons failed the same check (1.6 eV off, no better than no change), and oxynitrides, the interface's own dipole and the other properties are unchecked.", "properties": {"barrier for holes": {"bar": "missed, with an error in a change of 0.63 eV, where 0.5 was allowed and predicting no change gives 1.03", "least_change_taken_as_resolved": "0.65 eV"}}, "failed": {"barrier for electrons": "an error in a change of 1.63 eV, against a bar of 0.50 and 1.60 for predicting no change"}}, "known_limit": "Against 12 measured cases on GaN and SiC, ten of this method's conduction edges were within about 0.8 eV, as often high as low. MgO's was about 3 eV too low, and that of an oxide of Al and Ti 1.5 eV too high. So a change in the barrier for electrons between insulators was no better than predicting none.", "caveats": ["By our own rule, a cell is partly crystallised if its cations' strongest Bragg peak is over half a perfect crystal's. Glassy ones have 0.15 to 0.4 of it, and some lie between.", "The hybrid's gaps of these glasses can miss those of real films by about 2 eV either way. Silica's is 9.9 eV against a measured 8.9 (Afanas'ev and Stesmans, 2000), and MgO's barriers on GaN are 2.3 eV for holes and 0.1 for electrons, against a measured 1.2 and 2.8 (Supardan and colleagues, 2019)."], "against_photoemission": "This very pair wasn't compared. In the check's SiO₂ on 4H-SiC, the insulator's conduction edge over the channel's valence edge is 0.13 eV above one group's measured value, and the barrier for holes is 0.88 eV above one group's measured value. This design may miss by another amount.", "quench_ps": 13.8, "partly_crystallised": false, "strongest_bragg_peak_of_the_cations": 0.225, "barriers_ev": {"electrons": 2.192, "holes": 2.926}, "r2scan_gap_at_one_k_point_ev": 2.772, "largest_force_left_ev_angstrom": 0.064, "structure_from_learned_potential": {"lattice_angstrom": [[9.228, 5.328, 0.0], [-9.228, 5.328, 0.0], [0.0, 0.0, 47.257]], "sites_fractional": [["Si", 0.9965, 0.4987, 0.5802], ["Si", 0.1649, 0.8321, 0.5808], ["Si", 0.9967, 0.0044, 0.581], ["Si", 0.1672, 0.337, 0.5797], ["Si", 0.3312, 0.6674, 0.5788], ["Si", 0.3293, 0.1673, 0.5807], ["Si", 0.4989, 0.5042, 0.5786], ["Si", 0.67, 0.8401, 0.5822], ["Si", 0.4974, 0.0003, 0.5776], ["Si", 0.6648, 0.3336, 0.5788], ["Si", 0.8313, 0.6668, 0.5799], ["Si", 0.8292, 0.1665, 0.5781], ["C", 0.1649, 0.6666, 0.5666], ["C", 0.3301, 0.0004, 0.567], ["C", 0.1656, 0.1693, 0.5671], ["C", 0.3315, 0.5023, 0.5654], ["C", 0.4991, 0.8334, 0.5672], ["C", 0.4976, 0.3344, 0.5672], ["C", 0.6661, 0.6711, 0.5672], ["C", 0.8317, 0.0021, 0.566], ["C", 0.6637, 0.1669, 0.565], ["C", 0.8309, 0.4992, 0.5661], ["C", 0.0003, 0.8368, 0.5676], ["C", 0.9985, 0.3327, 0.567], ["Si", 0.1662, 0.6667, 0.5267], ["Si", 0.3321, 0.9999, 0.5267], ["Si", 0.1663, 0.167, 0.5269], ["Si", 0.3328, 0.5005, 0.526], ["Si", 0.5002, 0.833, 0.5267], ["Si", 0.4995, 0.3335, 0.5267], ["Si", 0.6668, 0.6681, 0.527], ["Si", 0.833, 0.9999, 0.5266], ["Si", 0.6663, 0.1667, 0.5257], ["Si", 0.8329, 0.4998, 0.5265], ["Si", 0.0002, 0.8342, 0.5273], ["Si", 0.9999, 0.3331, 0.5267], ["C", 0.1667, 0.5, 0.5134], ["C", 0.3333, 0.8333, 0.5134], ["C", 0.1667, 1.0, 0.5134], ["C", 0.3333, 0.3333, 0.5134], ["C", 0.5, 0.6667, 0.5134], ["C", 0.5, 0.1667, 0.5134], ["C", 0.6667, 0.5, 0.5134], ["C", 0.8333, 0.8333, 0.5134], ["C", 0.6667, 1.0, 0.5134], ["C", 0.8333, 0.3333, 0.5134], ["C", 0.0, 0.6667, 0.5134], ["C", 0.0, 0.1667, 0.5134], ["Si", 0.1667, 0.5, 0.4733], ["Si", 0.3333, 0.8333, 0.4733], ["Si", 0.1667, 1.0, 0.4733], ["Si", 0.3333, 0.3333, 0.4733], ["Si", 0.5, 0.6667, 0.4733], ["Si", 0.5, 0.1667, 0.4733], ["Si", 0.6667, 0.5, 0.4733], ["Si", 0.8333, 0.8333, 0.4733], ["Si", 0.6667, 1.0, 0.4733], ["Si", 0.8333, 0.3333, 0.4733], ["Si", 0.0, 0.6667, 0.4733], ["Si", 0.0, 0.1667, 0.4733], ["C", 0.1667, 0.6667, 0.46], ["C", 0.3333, 0.0, 0.46], ["C", 0.1667, 0.1667, 0.46], ["C", 0.3333, 0.5, 0.46], ["C", 0.5, 0.8333, 0.46], ["C", 0.5, 0.3333, 0.46], ["C", 0.6667, 0.6667, 0.46], ["C", 0.8333, 0.0, 0.46], ["C", 0.6667, 0.1667, 0.46], ["C", 0.8333, 0.5, 0.46], ["C", 0.0, 0.8333, 0.46], ["C", 0.0, 0.3333, 0.46], ["Si", 0.1667, 0.6667, 0.42], ["Si", 0.3333, 0.0, 0.42], ["Si", 0.1667, 0.1667, 0.42], ["Si", 0.3333, 0.5, 0.42], ["Si", 0.5, 0.8333, 0.42], ["Si", 0.5, 0.3333, 0.42], ["Si", 0.6667, 0.6667, 0.42], ["Si", 0.8333, 0.0, 0.42], ["Si", 0.6667, 0.1667, 0.42], ["Si", 0.8333, 0.5, 0.42], ["Si", 0.0, 0.8333, 0.42], ["Si", 0.0, 0.3333, 0.42], ["C", 1.0, 0.5, 0.4069], ["C", 0.1667, 0.8333, 0.4069], ["C", 0.0, 0.0, 0.4069], ["C", 0.1667, 0.3333, 0.4069], ["C", 0.3333, 0.6667, 0.4069], ["C", 0.3333, 0.1667, 0.4069], ["C", 0.5, 0.5, 0.4069], ["C", 0.6667, 0.8333, 0.4069], ["C", 0.5, 1.0, 0.4069], ["C", 0.6667, 0.3333, 0.4069], ["C", 0.8333, 0.6667, 0.4069], ["C", 0.8333, 0.1667, 0.4069], ["Si", 1.0, 0.5, 0.3668], ["Si", 0.1667, 0.8333, 0.3668], ["Si", 0.0, 0.0, 0.3668], ["Si", 0.1667, 0.3333, 0.3668], ["Si", 0.3333, 0.6667, 0.3668], ["Si", 0.3333, 0.1667, 0.3668], ["Si", 0.5, 0.5, 0.3668], ["Si", 0.6667, 0.8333, 0.3668], ["Si", 0.5, 1.0, 0.3668], ["Si", 0.6667, 0.3333, 0.3668], ["Si", 0.8333, 0.6667, 0.3668], ["Si", 0.8333, 0.1667, 0.3668], ["C", 0.1667, 0.6667, 0.3534], ["C", 0.3333, 0.0, 0.3534], ["C", 0.1667, 0.1667, 0.3534], ["C", 0.3333, 0.5, 0.3534], ["C", 0.5, 0.8333, 0.3534], ["C", 0.5, 0.3333, 0.3534], ["C", 0.6667, 0.6667, 0.3534], ["C", 0.8333, 0.0, 0.3534], ["C", 0.6667, 0.1667, 0.3534], ["C", 0.8333, 0.5, 0.3534], ["C", 0.0, 0.8333, 0.3534], ["C", 0.0, 0.3333, 0.3534], ["H", 0.1667, 0.6667, 0.3308], ["H", 0.3333, 0.0, 0.3308], ["H", 0.1667, 0.1667, 0.3308], ["H", 0.3333, 0.5, 0.3308], ["H", 0.5, 0.8333, 0.3308], ["H", 0.5, 0.3333, 0.3308], ["H", 0.6667, 0.6667, 0.3308], ["H", 0.8333, 0.0, 0.3308], ["H", 0.6667, 0.1667, 0.3308], ["H", 0.8333, 0.5, 0.3308], ["H", 0.0, 0.8333, 0.3308], ["H", 0.0, 0.3333, 0.3308], ["Si", 0.0001, 0.5007, 0.001], ["Si", 0.163, 0.8367, 0.9991], ["Si", 0.9998, 0.0018, 0.0014], ["Si", 0.1643, 0.3352, 0.0012], ["Si", 0.3332, 0.6702, 0.9966], ["Si", 0.331, 0.1691, 0.0014], ["Si", 0.4978, 0.4959, 0.9983], ["Si", 0.6659, 0.8386, 0.9978], ["Si", 0.5026, 0.0085, 0.0001], ["Si", 0.6714, 0.3373, 0.0026], ["Si", 0.8369, 0.6744, 0.999], ["Si", 0.8369, 0.1695, 0.0012], ["C", 0.1677, 0.6705, 0.0118], ["C", 0.3324, 0.0017, 0.0126], ["C", 0.1658, 0.1697, 0.0141], ["C", 0.3344, 0.5035, 0.0117], ["C", 0.498, 0.837, 0.0117], ["C", 0.5008, 0.3341, 0.0139], ["C", 0.6646, 0.6675, 0.0109], ["C", 0.8328, 0.0014, 0.0134], ["C", 0.6698, 0.1689, 0.0143], ["C", 0.8359, 0.5069, 0.0133], ["C", 0.0002, 0.836, 0.0146], ["C", 1.0, 0.3355, 0.0151], ["Si", 0.1674, 0.6677, 0.0526], ["Si", 0.3329, 0.9997, 0.0531], ["Si", 0.1663, 0.1671, 0.0538], ["Si", 0.334, 0.5014, 0.0525], ["Si", 0.4992, 0.8336, 0.0524], ["Si", 0.5, 0.3338, 0.0536], ["Si", 0.6661, 0.6668, 0.0522], ["Si", 0.8329, 0.9999, 0.0533], ["Si", 0.6673, 0.1665, 0.0539], ["Si", 0.8342, 0.5019, 0.0534], ["Si", 0.9999, 0.8334, 0.0537], ["Si", 0.9999, 0.3335, 0.0541], ["C", 0.1667, 0.5, 0.0665], ["C", 0.3333, 0.8333, 0.0665], ["C", 0.1667, 1.0, 0.0665], ["C", 0.3333, 0.3333, 0.0665], ["C", 0.5, 0.6667, 0.0665], ["C", 0.5, 0.1667, 0.0665], ["C", 0.6667, 0.5, 0.0665], ["C", 0.8333, 0.8333, 0.0665], ["C", 0.6667, 1.0, 0.0665], ["C", 0.8333, 0.3333, 0.0665], ["C", 0.0, 0.6667, 0.0665], ["C", 0.0, 0.1667, 0.0665], ["Si", 0.1667, 0.5, 0.1066], ["Si", 0.3333, 0.8333, 0.1066], ["Si", 0.1667, 1.0, 0.1066], ["Si", 0.3333, 0.3333, 0.1066], ["Si", 0.5, 0.6667, 0.1066], ["Si", 0.5, 0.1667, 0.1066], ["Si", 0.6667, 0.5, 0.1066], ["Si", 0.8333, 0.8333, 0.1066], ["Si", 0.6667, 1.0, 0.1066], ["Si", 0.8333, 0.3333, 0.1066], ["Si", 0.0, 0.6667, 0.1066], ["Si", 0.0, 0.1667, 0.1066], ["C", 0.1667, 0.6667, 0.1199], ["C", 0.3333, 0.0, 0.1199], ["C", 0.1667, 0.1667, 0.1199], ["C", 0.3333, 0.5, 0.1199], ["C", 0.5, 0.8333, 0.1199], ["C", 0.5, 0.3333, 0.1199], ["C", 0.6667, 0.6667, 0.1199], ["C", 0.8333, 0.0, 0.1199], ["C", 0.6667, 0.1667, 0.1199], ["C", 0.8333, 0.5, 0.1199], ["C", 0.0, 0.8333, 0.1199], ["C", 0.0, 0.3333, 0.1199], ["Si", 0.1667, 0.6667, 0.1599], ["Si", 0.3333, 0.0, 0.1599], ["Si", 0.1667, 0.1667, 0.1599], ["Si", 0.3333, 0.5, 0.1599], ["Si", 0.5, 0.8333, 0.1599], ["Si", 0.5, 0.3333, 0.1599], ["Si", 0.6667, 0.6667, 0.1599], ["Si", 0.8333, 0.0, 0.1599], ["Si", 0.6667, 0.1667, 0.1599], ["Si", 0.8333, 0.5, 0.1599], ["Si", 0.0, 0.8333, 0.1599], ["Si", 0.0, 0.3333, 0.1599], ["C", 1.0, 0.5, 0.173], ["C", 0.1667, 0.8333, 0.173], ["C", 0.0, 0.0, 0.173], ["C", 0.1667, 0.3333, 0.173], ["C", 0.3333, 0.6667, 0.173], ["C", 0.3333, 0.1667, 0.173], ["C", 0.5, 0.5, 0.173], ["C", 0.6667, 0.8333, 0.173], ["C", 0.5, 1.0, 0.173], ["C", 0.6667, 0.3333, 0.173], ["C", 0.8333, 0.6667, 0.173], ["C", 0.8333, 0.1667, 0.173], ["Si", 1.0, 0.5, 0.2131], ["Si", 0.1667, 0.8333, 0.2131], ["Si", 0.0, 0.0, 0.2131], ["Si", 0.1667, 0.3333, 0.2131], ["Si", 0.3333, 0.6667, 0.2131], ["Si", 0.3333, 0.1667, 0.2131], ["Si", 0.5, 0.5, 0.2131], ["Si", 0.6667, 0.8333, 0.2131], ["Si", 0.5, 1.0, 0.2131], ["Si", 0.6667, 0.3333, 0.2131], ["Si", 0.8333, 0.6667, 0.2131], ["Si", 0.8333, 0.1667, 0.2131], ["C", 0.1667, 0.6667, 0.2265], ["C", 0.3333, 0.0, 0.2265], ["C", 0.1667, 0.1667, 0.2265], ["C", 0.3333, 0.5, 0.2265], ["C", 0.5, 0.8333, 0.2265], ["C", 0.5, 0.3333, 0.2265], ["C", 0.6667, 0.6667, 0.2265], ["C", 0.8333, 0.0, 0.2265], ["C", 0.6667, 0.1667, 0.2265], ["C", 0.8333, 0.5, 0.2265], ["C", 0.0, 0.8333, 0.2265], ["C", 0.0, 0.3333, 0.2265], ["H", 0.1667, 0.6667, 0.2491], ["H", 0.3333, 0.0, 0.2491], ["H", 0.1667, 0.1667, 0.2491], ["H", 0.3333, 0.5, 0.2491], ["H", 0.5, 0.8333, 0.2491], ["H", 0.5, 0.3333, 0.2491], ["H", 0.6667, 0.6667, 0.2491], ["H", 0.8333, 0.0, 0.2491], ["H", 0.6667, 0.1667, 0.2491], ["H", 0.8333, 0.5, 0.2491], ["H", 0.0, 0.8333, 0.2491], ["H", 0.0, 0.3333, 0.2491], ["Sc", 0.6593, 0.9711, 0.9317], ["Sc", 0.3548, 0.6417, 0.7685], ["O", 0.2843, 0.7959, 0.8379], ["O", 0.1428, 0.714, 0.6688], ["O", 0.0329, 0.063, 0.8751], ["O", 0.986, 0.6565, 0.7176], ["O", 0.9831, 0.2673, 0.7799], ["O", 0.2153, 0.6253, 0.7109], ["O", 0.0006, 0.8805, 0.9184], ["O", 0.4253, 0.9211, 0.7978], ["Si", 0.743, 0.6291, 0.8621], ["Si", 0.3955, 0.3113, 0.9449], ["O", 0.6515, 0.6314, 0.8352], ["Si", 0.0023, 0.335, 0.9536], ["O", 0.2009, 0.6717, 0.7843], ["O", 0.744, 0.3219, 0.8564], ["Si", 0.9191, 0.2726, 0.8101], ["O", 0.329, 0.6687, 0.9621], ["O", 0.8018, 0.1645, 0.6136], ["O", 0.5107, 0.2683, 0.9287], ["O", 0.9469, 0.4469, 0.6816], ["Sc", 0.2431, 0.1435, 0.7362], ["O", 0.0018, 0.9904, 0.967], ["O", 0.1719, 0.1235, 0.827], ["O", 0.8128, 0.9455, 0.7449], ["O", 0.9352, 0.7623, 0.6661], ["O", 0.977, 0.3624, 0.7288], ["Si", 0.8371, 0.6406, 0.7312], ["O", 0.956, 0.9586, 0.7918], ["O", 0.8254, 0.7859, 0.8759], ["O", 0.6469, 0.1352, 0.6586], ["Si", 0.4815, 0.4711, 0.6728], ["O", 0.1596, 0.0904, 0.6655], ["O", 0.6414, 0.5971, 0.6629], ["O", 0.0298, 0.4915, 0.8721], ["O", 0.8087, 0.9738, 0.9087], ["O", 0.8343, 0.6591, 0.6135], ["Sc", 0.3855, 0.4497, 0.8882], ["O", 0.7911, 0.8946, 0.6742], ["O", 0.456, 0.8617, 0.9202], ["O", 0.3514, 0.0274, 0.66], ["Si", 0.3351, 0.6985, 0.9269], ["O", 0.4809, 0.4607, 0.9638], ["O", 0.9971, 0.4745, 0.9669], ["O", 0.9878, 0.024, 0.6147], ["O", 0.438, 0.3116, 0.6605], ["Si", 0.1017, 0.1856, 0.8507], ["O", 0.4441, 0.8432, 0.6805], ["O", 0.0821, 0.9705, 0.7184], ["Si", 0.247, 0.8081, 0.8039], ["O", 0.3596, 0.5094, 0.6604], ["O", 0.4768, 0.5068, 0.6129], ["O", 0.7774, 0.7183, 0.7102], ["Si", 0.4587, 0.8979, 0.8312], ["O", 0.6552, 0.3044, 0.6135], ["O", 0.1414, 0.3291, 0.9666], ["O", 0.867, 0.5956, 0.8498], ["O", 0.6807, 0.1816, 0.9213], ["Si", 0.36, 0.7902, 0.7117], ["Sc", 0.1423, 0.9085, 0.685], ["Sc", 0.9237, 0.0237, 0.7109], ["O", 0.6187, 0.4971, 0.882], ["O", 0.1432, 0.8771, 0.8023], ["Sc", 0.6864, 0.3566, 0.898], ["O", 0.2395, 0.3378, 0.8591], ["O", 0.9947, 0.4999, 0.6141], ["O", 0.3253, 0.1763, 0.967], ["Si", 0.1218, 0.0153, 0.7999], ["O", 0.4337, 0.5549, 0.802], ["O", 0.5374, 0.2771, 0.8175], ["Si", 0.78, 0.7382, 0.6763], ["O", 0.5389, 0.055, 0.8466], ["O", 0.8563, 0.187, 0.9658], ["O", 0.9599, 0.438, 0.8193], ["O", 0.681, 0.333, 0.9683], ["O", 0.1725, 0.8177, 0.6156], ["O", 0.6841, 0.867, 0.616], ["Si", 0.8783, 0.2892, 0.7001], ["Sc", 0.9829, 0.6505, 0.6359], ["O", 0.9759, 0.2051, 0.8345], ["Si", 0.8237, 0.8543, 0.7704], ["Sc", 0.5213, 0.0915, 0.6945], ["Si", 0.0676, 0.5981, 0.6963], ["O", 0.4615, 0.3725, 0.7593], ["O", 0.1907, 0.367, 0.6144], ["Si", 0.311, 0.1531, 0.6493], ["O", 0.2428, 0.1308, 0.7779], ["O", 0.667, 0.858, 0.9644], ["Sc", 0.8456, 0.0244, 0.6408], ["O", 0.7419, 0.1911, 0.8092], ["O", 0.1432, 0.8456, 0.9645], ["Si", 0.9172, 0.9303, 0.8951], ["O", 0.8553, 0.7226, 0.761], ["O", 0.4519, 0.2182, 0.7174], ["O", 0.8623, 0.7023, 0.9645], ["O", 0.3756, 0.5967, 0.9085], ["Si", 0.072, 0.3246, 0.7502], ["O", 0.0141, 0.3621, 0.9201], ["O", 0.9144, 0.1759, 0.6841], ["O", 0.3195, 0.1611, 0.6151], ["Si", 0.593, 0.1973, 0.9473], ["Si", 0.5756, 0.6951, 0.8153], ["Si", 0.6532, 0.1622, 0.6262], ["Si", 0.0255, 0.5105, 0.9064], ["Si", 0.5362, 0.3855, 0.7291], ["O", 0.3176, 0.9197, 0.7138], ["Si", 0.3368, 0.5072, 0.6267], ["O", 0.5197, 0.0462, 0.9652], ["O", 0.4814, 0.4673, 0.7069], ["O", 0.7113, 0.4707, 0.7319], ["Si", 0.0016, 0.8523, 0.9517], ["O", 0.5409, 0.805, 0.8334], ["O", 0.8703, 0.5023, 0.9108], ["Sc", 0.4042, 0.3319, 0.7985], ["O", 0.7129, 0.2133, 0.7102], ["O", 0.1672, 0.6526, 0.9179], ["O", 0.305, 0.3124, 0.9189], ["O", 0.2328, 0.4475, 0.7566], ["Sc", 0.3489, 0.8434, 0.6444], ["O", 0.0893, 0.1994, 0.7338], ["O", 0.5082, 0.0117, 0.613], ["O", 0.3361, 0.657, 0.6155], ["Si", 0.9104, 0.4714, 0.8491], ["O", 0.4525, 0.7811, 0.7371], ["O", 0.674, 0.7847, 0.7885], ["Si", 0.6317, 0.2106, 0.8302]]}, "structure_after_r2scan": {"lattice_angstrom": [[9.228, 5.328, 0.0], [-9.228, 5.328, 0.0], [0.0, 0.0, 47.257]], "sites_fractional": [["Si", 0.9969, 0.4961, 0.5799], ["Si", 0.1668, 0.8308, 0.5808], ["Si", 0.9974, 0.0021, 0.5811], ["Si", 0.168, 0.3351, 0.5797], ["Si", 0.332, 0.665, 0.579], ["Si", 0.3299, 0.1649, 0.5807], ["Si", 0.4998, 0.502, 0.5788], ["Si", 0.6699, 0.8375, 0.5823], ["Si", 0.4983, 0.9986, 0.5776], ["Si", 0.6656, 0.3316, 0.5789], ["Si", 0.8322, 0.6654, 0.5799], ["Si", 0.8307, 0.1646, 0.5781], ["C", 0.1657, 0.6647, 0.5668], ["C", 0.3314, 0.9992, 0.567], ["C", 0.1663, 0.1675, 0.5673], ["C", 0.3326, 0.5007, 0.5655], ["C", 0.4992, 0.8317, 0.5673], ["C", 0.4982, 0.3326, 0.5675], ["C", 0.6667, 0.669, 0.5673], ["C", 0.8322, 1.0, 0.5662], ["C", 0.6649, 0.1653, 0.5652], ["C", 0.8313, 0.4976, 0.5662], ["C", 0.0014, 0.8351, 0.5677], ["C", 0.9994, 0.3309, 0.567], ["Si", 0.1664, 0.6663, 0.5267], ["Si", 0.3322, 0.9996, 0.5267], ["Si", 0.1664, 0.1667, 0.527], ["Si", 0.333, 0.5002, 0.5261], ["Si", 0.5001, 0.8326, 0.5268], ["Si", 0.4996, 0.3332, 0.5269], ["Si", 0.6669, 0.6677, 0.5271], ["Si", 0.833, 0.9995, 0.5267], ["Si", 0.6665, 0.1664, 0.5258], ["Si", 0.8328, 0.4994, 0.5266], ["Si", 0.0006, 0.834, 0.5273], ["Si", 0.0, 0.3326, 0.5267], ["C", 0.1667, 0.5, 0.5134], ["C", 0.3333, 0.8333, 0.5134], ["C", 0.1667, 1.0, 0.5134], ["C", 0.3333, 0.3333, 0.5134], ["C", 0.5, 0.6667, 0.5134], ["C", 0.5, 0.1667, 0.5134], ["C", 0.6667, 0.5, 0.5134], ["C", 0.8333, 0.8333, 0.5134], ["C", 0.6667, 1.0, 0.5134], ["C", 0.8333, 0.3333, 0.5134], ["C", 0.0, 0.6667, 0.5134], ["C", 0.0, 0.1667, 0.5134], ["Si", 0.1667, 0.5, 0.4733], ["Si", 0.3333, 0.8333, 0.4733], ["Si", 0.1667, 1.0, 0.4733], ["Si", 0.3333, 0.3333, 0.4733], ["Si", 0.5, 0.6667, 0.4733], ["Si", 0.5, 0.1667, 0.4733], ["Si", 0.6667, 0.5, 0.4733], ["Si", 0.8333, 0.8333, 0.4733], ["Si", 0.6667, 1.0, 0.4733], ["Si", 0.8333, 0.3333, 0.4733], ["Si", 0.0, 0.6667, 0.4733], ["Si", 0.0, 0.1667, 0.4733], ["C", 0.1667, 0.6667, 0.46], ["C", 0.3333, 0.0, 0.46], ["C", 0.1667, 0.1667, 0.46], ["C", 0.3333, 0.5, 0.46], ["C", 0.5, 0.8333, 0.46], ["C", 0.5, 0.3333, 0.46], ["C", 0.6667, 0.6667, 0.46], ["C", 0.8333, 0.0, 0.46], ["C", 0.6667, 0.1667, 0.46], ["C", 0.8333, 0.5, 0.46], ["C", 0.0, 0.8333, 0.46], ["C", 0.0, 0.3333, 0.46], ["Si", 0.1667, 0.6667, 0.42], ["Si", 0.3333, 0.0, 0.42], ["Si", 0.1667, 0.1667, 0.42], ["Si", 0.3333, 0.5, 0.42], ["Si", 0.5, 0.8333, 0.42], ["Si", 0.5, 0.3333, 0.42], ["Si", 0.6667, 0.6667, 0.42], ["Si", 0.8333, 0.0, 0.42], ["Si", 0.6667, 0.1667, 0.42], ["Si", 0.8333, 0.5, 0.42], ["Si", 0.0, 0.8333, 0.42], ["Si", 0.0, 0.3333, 0.42], ["C", 1.0, 0.5, 0.4069], ["C", 0.1667, 0.8333, 0.4069], ["C", 0.0, 0.0, 0.4069], ["C", 0.1667, 0.3333, 0.4069], ["C", 0.3333, 0.6667, 0.4069], ["C", 0.3333, 0.1667, 0.4069], ["C", 0.5, 0.5, 0.4069], ["C", 0.6667, 0.8333, 0.4069], ["C", 0.5, 1.0, 0.4069], ["C", 0.6667, 0.3333, 0.4069], ["C", 0.8333, 0.6667, 0.4069], ["C", 0.8333, 0.1667, 0.4069], ["Si", 1.0, 0.5, 0.3668], ["Si", 0.1667, 0.8333, 0.3668], ["Si", 0.0, 0.0, 0.3668], ["Si", 0.1667, 0.3333, 0.3668], ["Si", 0.3333, 0.6667, 0.3668], ["Si", 0.3333, 0.1667, 0.3668], ["Si", 0.5, 0.5, 0.3668], ["Si", 0.6667, 0.8333, 0.3668], ["Si", 0.5, 1.0, 0.3668], ["Si", 0.6667, 0.3333, 0.3668], ["Si", 0.8333, 0.6667, 0.3668], ["Si", 0.8333, 0.1667, 0.3668], ["C", 0.1667, 0.6667, 0.3534], ["C", 0.3333, 0.0, 0.3534], ["C", 0.1667, 0.1667, 0.3534], ["C", 0.3333, 0.5, 0.3534], ["C", 0.5, 0.8333, 0.3534], ["C", 0.5, 0.3333, 0.3534], ["C", 0.6667, 0.6667, 0.3534], ["C", 0.8333, 0.0, 0.3534], ["C", 0.6667, 0.1667, 0.3534], ["C", 0.8333, 0.5, 0.3534], ["C", 0.0, 0.8333, 0.3534], ["C", 0.0, 0.3333, 0.3534], ["H", 0.1667, 0.6667, 0.3308], ["H", 0.3333, 0.0, 0.3308], ["H", 0.1667, 0.1667, 0.3308], ["H", 0.3333, 0.5, 0.3308], ["H", 0.5, 0.8333, 0.3308], ["H", 0.5, 0.3333, 0.3308], ["H", 0.6667, 0.6667, 0.3308], ["H", 0.8333, 0.0, 0.3308], ["H", 0.6667, 0.1667, 0.3308], ["H", 0.8333, 0.5, 0.3308], ["H", 0.0, 0.8333, 0.3308], ["H", 0.0, 0.3333, 0.3308], ["Si", 0.0005, 0.4981, 0.0008], ["Si", 0.1634, 0.8339, 0.9994], ["Si", 0.9998, 0.999, 0.0011], ["Si", 0.1653, 0.3325, 0.0015], ["Si", 0.3339, 0.6675, 0.9968], ["Si", 0.3317, 0.1666, 0.0015], ["Si", 0.4986, 0.4933, 0.9984], ["Si", 0.6665, 0.8362, 0.9979], ["Si", 0.5022, 0.0051, 0.0004], ["Si", 0.6713, 0.3338, 0.0025], ["Si", 0.8365, 0.671, 0.9993], ["Si", 0.837, 0.1668, 0.0015], ["C", 0.168, 0.6679, 0.0117], ["C", 0.3324, 0.9993, 0.0127], ["C", 0.166, 0.1668, 0.014], ["C", 0.3351, 0.5012, 0.0118], ["C", 0.4986, 0.8345, 0.0117], ["C", 0.5015, 0.3319, 0.014], ["C", 0.6648, 0.6653, 0.0109], ["C", 0.8334, 0.9992, 0.0134], ["C", 0.6698, 0.1662, 0.0145], ["C", 0.8359, 0.5038, 0.0131], ["C", 0.0001, 0.8336, 0.0146], ["C", 0.0004, 0.3334, 0.0151], ["Si", 0.1673, 0.6671, 0.0525], ["Si", 0.3328, 0.9993, 0.0531], ["Si", 0.1662, 0.1665, 0.0536], ["Si", 0.3341, 0.5008, 0.0525], ["Si", 0.4993, 0.8332, 0.0524], ["Si", 0.5001, 0.3334, 0.0535], ["Si", 0.666, 0.6663, 0.0521], ["Si", 0.8331, 0.9996, 0.0532], ["Si", 0.6673, 0.166, 0.0539], ["Si", 0.8342, 0.5014, 0.0533], ["Si", 0.9998, 0.833, 0.0536], ["Si", 0.9999, 0.3331, 0.0541], ["C", 0.1667, 0.5, 0.0665], ["C", 0.3333, 0.8333, 0.0665], ["C", 0.1667, 1.0, 0.0665], ["C", 0.3333, 0.3333, 0.0665], ["C", 0.5, 0.6667, 0.0665], ["C", 0.5, 0.1667, 0.0665], ["C", 0.6667, 0.5, 0.0665], ["C", 0.8333, 0.8333, 0.0665], ["C", 0.6667, 1.0, 0.0665], ["C", 0.8333, 0.3333, 0.0665], ["C", 0.0, 0.6667, 0.0665], ["C", 0.0, 0.1667, 0.0665], ["Si", 0.1667, 0.5, 0.1066], ["Si", 0.3333, 0.8333, 0.1066], ["Si", 0.1667, 1.0, 0.1066], ["Si", 0.3333, 0.3333, 0.1066], ["Si", 0.5, 0.6667, 0.1066], ["Si", 0.5, 0.1667, 0.1066], ["Si", 0.6667, 0.5, 0.1066], ["Si", 0.8333, 0.8333, 0.1066], ["Si", 0.6667, 1.0, 0.1066], ["Si", 0.8333, 0.3333, 0.1066], ["Si", 0.0, 0.6667, 0.1066], ["Si", 0.0, 0.1667, 0.1066], ["C", 0.1667, 0.6667, 0.1199], ["C", 0.3333, 0.0, 0.1199], ["C", 0.1667, 0.1667, 0.1199], ["C", 0.3333, 0.5, 0.1199], ["C", 0.5, 0.8333, 0.1199], ["C", 0.5, 0.3333, 0.1199], ["C", 0.6667, 0.6667, 0.1199], ["C", 0.8333, 0.0, 0.1199], ["C", 0.6667, 0.1667, 0.1199], ["C", 0.8333, 0.5, 0.1199], ["C", 0.0, 0.8333, 0.1199], ["C", 0.0, 0.3333, 0.1199], ["Si", 0.1667, 0.6667, 0.1599], ["Si", 0.3333, 0.0, 0.1599], ["Si", 0.1667, 0.1667, 0.1599], ["Si", 0.3333, 0.5, 0.1599], ["Si", 0.5, 0.8333, 0.1599], ["Si", 0.5, 0.3333, 0.1599], ["Si", 0.6667, 0.6667, 0.1599], ["Si", 0.8333, 0.0, 0.1599], ["Si", 0.6667, 0.1667, 0.1599], ["Si", 0.8333, 0.5, 0.1599], ["Si", 0.0, 0.8333, 0.1599], ["Si", 0.0, 0.3333, 0.1599], ["C", 1.0, 0.5, 0.173], ["C", 0.1667, 0.8333, 0.173], ["C", 0.0, 0.0, 0.173], ["C", 0.1667, 0.3333, 0.173], ["C", 0.3333, 0.6667, 0.173], ["C", 0.3333, 0.1667, 0.173], ["C", 0.5, 0.5, 0.173], ["C", 0.6667, 0.8333, 0.173], ["C", 0.5, 1.0, 0.173], ["C", 0.6667, 0.3333, 0.173], ["C", 0.8333, 0.6667, 0.173], ["C", 0.8333, 0.1667, 0.173], ["Si", 1.0, 0.5, 0.2131], ["Si", 0.1667, 0.8333, 0.2131], ["Si", 0.0, 0.0, 0.2131], ["Si", 0.1667, 0.3333, 0.2131], ["Si", 0.3333, 0.6667, 0.2131], ["Si", 0.3333, 0.1667, 0.2131], ["Si", 0.5, 0.5, 0.2131], ["Si", 0.6667, 0.8333, 0.2131], ["Si", 0.5, 1.0, 0.2131], ["Si", 0.6667, 0.3333, 0.2131], ["Si", 0.8333, 0.6667, 0.2131], ["Si", 0.8333, 0.1667, 0.2131], ["C", 0.1667, 0.6667, 0.2265], ["C", 0.3333, 0.0, 0.2265], ["C", 0.1667, 0.1667, 0.2265], ["C", 0.3333, 0.5, 0.2265], ["C", 0.5, 0.8333, 0.2265], ["C", 0.5, 0.3333, 0.2265], ["C", 0.6667, 0.6667, 0.2265], ["C", 0.8333, 0.0, 0.2265], ["C", 0.6667, 0.1667, 0.2265], ["C", 0.8333, 0.5, 0.2265], ["C", 0.0, 0.8333, 0.2265], ["C", 0.0, 0.3333, 0.2265], ["H", 0.1667, 0.6667, 0.2491], ["H", 0.3333, 0.0, 0.2491], ["H", 0.1667, 0.1667, 0.2491], ["H", 0.3333, 0.5, 0.2491], ["H", 0.5, 0.8333, 0.2491], ["H", 0.5, 0.3333, 0.2491], ["H", 0.6667, 0.6667, 0.2491], ["H", 0.8333, 0.0, 0.2491], ["H", 0.6667, 0.1667, 0.2491], ["H", 0.8333, 0.5, 0.2491], ["H", 0.0, 0.8333, 0.2491], ["H", 0.0, 0.3333, 0.2491], ["Sc", 0.6685, 0.9631, 0.9308], ["Sc", 0.3537, 0.6303, 0.7703], ["O", 0.3036, 0.7655, 0.8429], ["O", 0.1457, 0.7008, 0.6683], ["O", 0.046, 0.0412, 0.8736], ["O", 0.9833, 0.6347, 0.7174], ["O", 0.0026, 0.2431, 0.7811], ["O", 0.2188, 0.6219, 0.7119], ["O", 0.0, 0.8658, 0.9182], ["O", 0.4326, 0.8823, 0.8011], ["Si", 0.7514, 0.6095, 0.861], ["Si", 0.4021, 0.3075, 0.945], ["O", 0.6595, 0.6007, 0.8332], ["Si", 0.0042, 0.3295, 0.9539], ["O", 0.1953, 0.6483, 0.7886], ["O", 0.7539, 0.2995, 0.8567], ["Si", 0.9308, 0.2502, 0.8102], ["O", 0.332, 0.6651, 0.9623], ["O", 0.804, 0.1597, 0.6137], ["O", 0.5161, 0.2627, 0.9287], ["O", 0.9588, 0.4285, 0.6834], ["Sc", 0.2537, 0.0844, 0.7366], ["O", 0.0009, 0.9842, 0.9667], ["O", 0.1946, 0.1256, 0.8252], ["O", 0.8337, 0.9364, 0.7463], ["O", 0.9313, 0.7398, 0.6669], ["O", 0.9838, 0.3139, 0.7291], ["Si", 0.8368, 0.622, 0.7312], ["O", 0.9829, 0.939, 0.7917], ["O", 0.8327, 0.7686, 0.874], ["O", 0.6509, 0.133, 0.6585], ["Si", 0.4782, 0.4597, 0.6738], ["O", 0.1588, 0.0773, 0.6651], ["O", 0.638, 0.5849, 0.6639], ["O", 0.0406, 0.4752, 0.8717], ["O", 0.8131, 0.9595, 0.9062], ["O", 0.8378, 0.6592, 0.6136], ["Sc", 0.396, 0.4448, 0.8885], ["O", 0.7986, 0.8823, 0.6748], ["O", 0.4635, 0.8546, 0.9202], ["O", 0.3544, 0.0193, 0.6599], ["Si", 0.3423, 0.6915, 0.9273], ["O", 0.4844, 0.4569, 0.9639], ["O", 0.9989, 0.4697, 0.9667], ["O", 0.9879, 0.0179, 0.6149], ["O", 0.4361, 0.3015, 0.6611], ["Si", 0.1155, 0.1721, 0.8508], ["O", 0.4443, 0.845, 0.6827], ["O", 0.074, 0.9389, 0.7168], ["Si", 0.2551, 0.7794, 0.8099], ["O", 0.359, 0.5011, 0.6609], ["O", 0.478, 0.5042, 0.6132], ["O", 0.774, 0.6996, 0.7111], ["Si", 0.4754, 0.8697, 0.8345], ["O", 0.6585, 0.302, 0.6137], ["O", 0.1432, 0.3245, 0.9669], ["O", 0.8744, 0.5726, 0.8496], ["O", 0.6831, 0.1714, 0.9216], ["Si", 0.3583, 0.7884, 0.7138], ["Sc", 0.1373, 0.8929, 0.6826], ["Sc", 0.9385, 0.0176, 0.7118], ["O", 0.6264, 0.483, 0.8817], ["O", 0.1622, 0.8612, 0.8123], ["Sc", 0.6922, 0.3434, 0.8978], ["O", 0.2501, 0.324, 0.8601], ["O", 0.9943, 0.4938, 0.6139], ["O", 0.3284, 0.1731, 0.967], ["Si", 0.1447, 0.9947, 0.802], ["O", 0.4446, 0.5516, 0.8012], ["O", 0.5457, 0.246, 0.8183], ["Si", 0.779, 0.7232, 0.6773], ["O", 0.5539, 0.031, 0.8482], ["O", 0.8574, 0.1823, 0.9659], ["O", 0.9664, 0.414, 0.8191], ["O", 0.6828, 0.3252, 0.9683], ["O", 0.1764, 0.8156, 0.6158], ["O", 0.6815, 0.8614, 0.6163], ["Si", 0.8869, 0.2688, 0.7002], ["Sc", 0.9863, 0.6465, 0.6347], ["O", 0.9857, 0.186, 0.8355], ["Si", 0.8435, 0.8415, 0.7712], ["Sc", 0.5305, 0.0839, 0.6943], ["Si", 0.0717, 0.5865, 0.696], ["O", 0.4684, 0.3543, 0.7611], ["O", 0.1919, 0.3639, 0.6146], ["Si", 0.312, 0.1438, 0.6493], ["O", 0.2705, 0.0895, 0.7789], ["O", 0.6692, 0.8541, 0.9643], ["Sc", 0.8454, 0.0143, 0.6413], ["O", 0.753, 0.1648, 0.8095], ["O", 0.1432, 0.8408, 0.9647], ["Si", 0.922, 0.9132, 0.8936], ["O", 0.8638, 0.7042, 0.7611], ["O", 0.4575, 0.2042, 0.7176], ["O", 0.8616, 0.6964, 0.9647], ["O", 0.3863, 0.5899, 0.9096], ["Si", 0.091, 0.297, 0.751], ["O", 0.0186, 0.352, 0.9204], ["O", 0.9181, 0.1573, 0.6822], ["O", 0.3206, 0.1552, 0.6152], ["Si", 0.5949, 0.1889, 0.9474], ["Si", 0.5912, 0.6796, 0.8151], ["Si", 0.6569, 0.1595, 0.6261], ["Si", 0.0338, 0.4996, 0.9057], ["Si", 0.5339, 0.3703, 0.7299], ["O", 0.3111, 0.9162, 0.7159], ["Si", 0.338, 0.5026, 0.6271], ["O", 0.5181, 0.0393, 0.9655], ["O", 0.478, 0.4521, 0.708], ["O", 0.7096, 0.4529, 0.732], ["Si", 0.0012, 0.8451, 0.9518], ["O", 0.5666, 0.7866, 0.8367], ["O", 0.878, 0.4911, 0.9094], ["Sc", 0.4127, 0.3003, 0.7995], ["O", 0.7215, 0.1971, 0.7104], ["O", 0.1748, 0.6426, 0.9172], ["O", 0.3124, 0.3074, 0.9188], ["O", 0.2414, 0.4386, 0.7561], ["Sc", 0.3536, 0.8378, 0.6445], ["O", 0.1212, 0.1749, 0.7366], ["O", 0.5105, 0.0093, 0.6133], ["O", 0.3375, 0.6534, 0.616], ["Si", 0.9184, 0.4488, 0.8489], ["O", 0.4486, 0.7817, 0.7398], ["O", 0.6992, 0.7797, 0.7905], ["Si", 0.6441, 0.1836, 0.831]]}, "definitions": "The barrier for holes is the channel's valence edge less the insulator's, and that for electrons is the insulator's conduction edge less the channel's. By our own rule, the glass's valence edge passes over one filled level for every 20 anions, which in oxides usually puts it 0.2 to 0.7 eV under the highest, and with nitrogen can put it further. Its conduction edge passes over up to as many empty levels that are spread over fewer than ten atoms.", "run_times": ["r²SCAN and HSE06 on the channel's crystal (8 atoms): 8 s on 16 vCPUs (Intel Xeon).", "melt, quench and vibrations of the glass with PET-MAD, 6 runs (114 atoms): 978 to 2,525 s each on 4 vCPUs (AMD EPYC, Intel Xeon).", "r²SCAN relaxation of the glass in the DFT code, 6 runs (114 atoms): 125 to 663 s each on 16 vCPUs (AMD EPYC, Intel Xeon).", "levels of the glass in the DFT code, once with HSE06 and twice with dielectric-dependent PBE0, 6 runs (114 atoms): 268 to 544 s each on 16 vCPUs (AMD EPYC, Intel Xeon).", "melt and quench of the insulator on the channel with PET-MAD, 10 runs (294 atoms): 718 to 2,287 s each on 16 vCPUs (AMD EPYC, Intel Xeon).", "r²SCAN relaxation of the stack in the DFT code, 10 runs (390 atoms): 190 to 456 s each on 16 vCPUs (AMD EPYC, Intel Xeon)."]}